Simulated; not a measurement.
{"formula": "LaNb3O9", "space_group": "P2_1/m", "property": "refractive index and optical absorption", "method": {"name": "r²SCAN by independent particles, moved to HSE06's gap, without excitons, local fields, phonons or spin–orbit coupling", "program": "dft", "known_error": "In our tests on 54 crystals with direct gaps over 1.2 eV, it missed the refractive index measured below the gap by 3% on average, while Abbe numbers were about a quarter too high, and absorption near the edge was often only half the measured."}, "notes": ["r²SCAN misplaces the f levels of La, so the transitions from or to them are unreliable.", "The onsets share the error of HSE06's gap. In our tests on 35 oxides of early transition metals to which it gave over 4 eV, HSE06's gap was always wider than the measured one, mostly an edge of absorption, by 1.0 eV on average.", "Coordinates of k are in the reciprocal axes of the conventional cell.", "The remaining notes are on the crystal's structure and ground state.", "In a wide-gap oxide of Ti, V, Nb, Ta, Mo or W, the gap in r²SCAN is typically 0 to 15% below the measured edge of absorption, by our tests."], "values": {"refractive_index_at_long_wavelengths": 2.25, "electronic_permittivity": 5.08, "refractive_index_at_589_nm": 2.34, "refractive_index_at_589_nm_by_polarisation": {"at 3° from c": 2.26, "nearly perpendicular to the bc plane": 2.33, "along b": 2.42}, "birefringence_at_long_wavelengths": 0.129, "birefringence_at_589_nm": 0.157, "abbe_number": 20, "onset_of_direct_absorption_at_1_per_μm_eV": 4.16, "onset_above_band_gap_eV": 0.13, "onset_of_direct_absorption_at_10_per_μm_eV": 4.37, "direct_absorption_at_589_nm_per_μm": 0, "efficiency_of_an_ideal_solar_cell_0.5_μm_thick_by_direct_absorption_percent": 0.0}, "structure": {"cell": {"a": 5.479, "b": 7.592, "c": 8.216, "beta": 91.99}, "sites": [["La", "2e", 0.033, 0.25, 0.4358], ["Nb", "2a", 0, 0, 0], ["Nb", "4f", 0.4774, 0.0079, 0.7014], ["O", "2e", 0.08, 0.25, 0.9868], ["O", "2e", 0.3599, 0.25, 0.6636], ["O", "2e", 0.4487, 0.25, 0.3105], ["O", "4f", 0.157, 0.5511, 0.7879], ["O", "4f", 0.2692, 0.5357, 0.4658], ["O", "4f", 0.3156, 0.5468, 0.1219]], "relaxed_in": "r²SCAN", "starting_structure": "a calculated one from the Alexandria database"}, "ground_state": {"method": "r²SCAN", "program": "dft", "energy_above_hull_meV_per_atom": 0, "magnetic_order": "none"}, "notes_on_the_results": {"notes": ["Every transition is moved up by 0.96 eV, which makes the least direct gap 4.07 eV, as in HSE06. The band gap in HSE06 is 4.03 eV, and without phonons nothing is absorbed between the two.", "The transition across r²SCAN's least direct gap, at the zone-boundary point k = (0, 0, 0.5), is forbidden or nearly so: its Kane energy 2|p|²/m is under 0.01 eV. The first transition at that point whose mean Kane energy is 1 eV or more lies 0.54 eV higher.", "Some polarisation reaches 1 per μm at 4.14 eV, and at 4.38 eV all of them do, a spread of 0.25 eV. The first polarisation lies along b and the last at 40° from a, 90° apart.", "Up to 11 eV, the mean ε₂, smoothed, has peaks of 7.4 at 5.8 eV and 5.8 at 10.1 eV."]}, "run_times": {"this_property": ["HSE06 single point with band energies (26 atoms, 16 k-points, bands at 7 k-points): 39 s on 16 vCPUs (AMD EPYC).", "r²SCAN single point with independent-particle optics, 2 runs (26 atoms, 54 k-points): 32 s (1 k-point for the optics, 94 empty bands) and 12 min (129 empty bands) on 4 vCPUs (AMD EPYC).", "Together these used 62 vCPU-minutes."]}}